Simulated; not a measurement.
{"formula": "MnPdAuZn", "space_group": "I-4m2", "property": "magnetocrystalline anisotropy and orbital moments", "method": {"name": "r²SCAN with spin–orbit coupling, in the projected form, by second variation, summed by tetrahedra", "program": "dft", "known_error": "On 20 ferromagnetic metals in our tests, given their measured structures and orders, it had the measured easy direction for 16 and the anisotropy constant within a factor of two for 10, but another order can reverse its sign. r²SCAN has no unique form for spins that can tilt. On 60 random magnets with small cells, in the DFT code but with smearing, older PAW data and coarser k-meshes, the spin–orbit part in its multicollinear form, which we trust less, differed from the projected form's by a median of 21%, and had the other sign for 6. In the projected form, second variation came within 10% of self-consistent runs for 56 of the 58 of those that had both."}, "notes": ["These values belong to the calculated collinear order, which may well not be the real one, and another order would have others.", "The anisotropy field is 2K/M, the magnetic hardness is √(K/μ₀M²), and the bound on the energy product is for a coercivity as large as that field.", "The anisotropy is for 0 K, and includes the dipolar energy. We haven't tested the orbital moments against measurements.", "The remaining notes are on the crystal's structure and ground state.", "A non-collinear magnetic order, of which none was calculated, may be lower.", "r²SCAN can give a metal moments that are too large, or that the real one lacks, and can choose the wrong order."], "caution": "Some of these results are doubtful; see the notes after them.", "structure": {"cell": {"a": 4.005, "c": 7.527}, "sites": [["Mn", "2a", 0, 0, 0], ["Pd", "2c", 0, 0.5, 0.25], ["Au", "2d", 0, 0.5, 0.75], ["Zn", "2b", 0, 0, 0.5]], "relaxed_in": "r²SCAN", "starting_structure": "a calculated one from the Alexandria database"}, "values": {"anisotropy_constant_MJ_per_m3": 0.2, "anisotropy_energy_meV_per_magnetic_atom": 0.074, "easy_axis": "c", "direction_is_clear_of_the_k_point_error": true, "anisotropy_field_T": 0.59, "magnetic_hardness_parameter": 0.59, "bound_on_the_energy_product_kJ_per_m3": 140, "spin_magnetisation_T": 0.84, "orbital_moments_μB": {"spins along c": {"Mn": 0.014, "Pd": 0.018, "Au": 0.027}, "spins along a": {"Mn": 0.006, "Pd": 0.011, "Au": 0.027}}}, "ground_state": {"method": "r²SCAN", "program": "dft", "energy_above_hull_meV_per_atom": 64, "magnetic_order": "ferromagnetic", "kind_of_order_is_decided_in_this_method": false}, "notes_on_the_results": {"notes": ["Spin–orbit coupling is added to the collinear state by second variation. In r²SCAN the spin moments within atomic spheres are Mn 4.12, Pd 0.17, Au 0.08, Zn −0.04 μB.", "The easy axis is c. Spins at right angles to it, along a, cost 0.074 meV per magnetic atom more, so K = 0.196 MJ/m³, to within about 0.079 from the k-points and how they are summed.", "In meV per magnetic atom, the energy along a less that along c is made of +0.135 from spin–orbit coupling in second variation with smearing, −0.060 from removing the smearing and −0.002 from the dipolar fields between the atoms (without a sample's shape). Half the change in each element's spin–orbit energy is Mn +0.014, Pd −0.200, Au +0.431, Zn −0.068. That splits what two elements cause together equally between them, and would add up to the first part if second order were exact.", "Orbital moments are means over a site's atoms, projected on orthogonalised (Löwdin) atomic orbitals, in second variation, and positive where parallel to the atom's spin.", "The elements' parts nearly cancel, so second variation may be far off a self-consistent result.", "The dipolar part is summed over the spin density of the run without spin–orbit coupling. It leaves out each atom's field on itself, taking an atom to be all the points that lie nearest to it.", "In its projected form, r²SCAN sees the spin density only along the direction that is being tested, so a tilt of the spins away from that direction has no exchange field.", "The finest k-mesh has 16,200 points. The directions' energies are summed on it by tetrahedra, which have no smearing but converge more slowly with the k-mesh. The density, the spin and orbital moments and the elements' shares have a Gaussian smearing of 0.1 eV. The PAW data and the cutoff, of 528 eV, are the defaults of the DFT code.", "The remaining notes are on the crystal's structure and ground state.", "The magnetic order is undecided, since the lowest states are too close to rank with confidence."]}, "run_times": {"this_property": ["r²SCAN single point (4 atoms, 600 k-points, spin-polarised): 18 s on 4 vCPUs (Intel Xeon).", "NumPy and SciPy, dipolar sum over the spin density: 2 s on 4 vCPUs (Intel Xeon).", "r²SCAN single point with force-theorem magnetic anisotropy, continued from the converged state, 2 runs (4 atoms, 600 k-points, spin-polarised): 2.1 min (4,800-point k-mesh for the non-self-consistent bands) and 3.9 min (16,200-point k-mesh for the non-self-consistent bands) on 4 vCPUs (Intel Xeon).", "Together these used 26 vCPU-minutes."]}}